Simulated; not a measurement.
{"formula": "MgTiIr2", "space_group": "Fm-3m", "property": "spin–orbit splittings at the band edges", "method": {"name": "r²SCAN with spin–orbit coupling", "program": "dft", "known_error": "In our tests on 11 semiconductors with no atom heavier than tellurium, r²SCAN's split-off energies were typically 5% under the measured ones (in Carrier and Wei, arXiv:cond-mat/0403409), while its gaps are usually too narrow, and its spin splittings have had only one test against measurement (Sakano et al., arXiv:1205.3005)."}, "notes": ["The bands, and so the gap, were made self-consistent with spin–orbit coupling, with no atom moved.", "The remaining notes are on the crystal's structure and ground state.", "In an intermetallic compound, boride, carbide or silicide of a transition metal, the gap in r²SCAN can be too wide as well as too narrow.", "With spin–orbit coupling a gap in r²SCAN is usually too narrow, so it needn't be nearer the real one than the gap without."], "values": {"r²SCAN_gap_without_the_coupling_eV": 0.15, "r²SCAN_gap_with_the_coupling_eV": 0.0}, "structure": {"cell": {"a": 6.153}, "sites": [["Mg", "4a", 0, 0, 0], ["Ti", "4b", 0.5, 0.5, 0.5], ["Ir", "8c", 0.25, 0.25, 0.25]], "relaxed_in": "r²SCAN", "starting_structure": "a calculated one from the Open Quantum Materials Database"}, "ground_state": {"method": "r²SCAN", "program": "dft", "energy_above_hull_meV_per_atom": 0, "magnetic_order": "none"}, "notes_on_the_results": {"notes": ["With the coupling any gap is under 0.05 eV in this functional, so there are no band edges to tell of.", "HSE06 with the coupling keeps a gap, of 0.16 eV."]}, "run_times": {"this_property": ["r²SCAN+SOC single point with band energies (4 atoms, 6×6×6 k-mesh, with a search for the band edges over many further k-points): 8 s on 4 vCPUs (AMD EPYC)."]}}